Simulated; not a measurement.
{"formula": "CsMgPO4·6H2O", "space_group": "P6_3mc", "property": "dielectric response", "method": {"name": "r²SCAN perturbation theory for the field, and r²SCAN+rVV10 finite displacements for the vibrations, at 0 K", "program": "dft"}, "notes": ["Harmonic stretches of bonds to H lie several per cent above the real ones.", "Any group that turns in the real crystal, and would add to the static permittivity, is held here in one orientation.", "The indices and the reflectance, at normal incidence, hold well below the gap and above the vibrations, and the polarisability is by Clausius and Mossotti's relation. A single permittivity is a mean over directions, and the single index and the reflectance follow from the mean electronic permittivity. The principal indices are listed lowest first, and the birefringence is their spread.", "Tensors have x along a and y in the plane of a and b, and a Born tensor is that of the atom at its site's listed position, with a row for each direction of the field. An element's sites are numbered in the structure's order.", "The listed frequencies are harmonic, at Γ and transverse, with each degenerate set given once, and a negative one is imaginary. Stability away from Γ wasn't calculated.", "The static permittivity is for a cell that keeps its shape, so it leaves out any part from a piezoelectric strain.", "The remaining notes are on the crystal's structure and ground state.", "The gap in r²SCAN+rVV10 is typically 20 to 30% too narrow, by our tests."], "caution": "Some of these results are doubtful; see the notes after them.", "structure": {"cell": {"a": 6.8, "c": 12.026}, "sites": [["Cs", "2b", "1/3", "2/3", -0.0049], ["Mg", "2b", "1/3", "2/3", 0.3807], ["H", "6c", 0.116, 0.884, 0.4264], ["H", "6c", 0.1626, 0.8374, 0.5516], ["H", "12d", 0.0195, 0.393, 0.7439], ["P", "2a", 0, 0, 0.2219], ["O", "2a", 0, 0, 0.3503], ["O", "6c", 0.124, 0.876, 0.6805], ["O", "6c", 0.186, 0.814, 0.4722], ["O", "6c", 0.4801, 0.5199, 0.2838]], "relaxed_in": "r²SCAN+rVV10", "starting_structure": "a measured one from the Crystallography Open Database"}, "values": {"static_permittivity": 6.79, "electronic_permittivity": 2.3, "ionic_permittivity": 4.49, "refractive_index": 1.52, "principal_refractive_indices": [1.514, 1.514, 1.525], "birefringence": 0.011, "reflectance_below_the_gap": 0.042, "electronic_polarisability_Å3_per_formula_unit": 17.4, "static_permittivity_tensor": [[6.54, 0, 0], [0, 6.54, 0], [0, 0, 7.3]], "electronic_permittivity_tensor": [[2.29, 0, 0], [0, 2.29, 0], [0, 0, 2.33]], "born_charges_e": [{"site": "Cs", "mean": 1.29, "tensor": [[1.32, 0, 0], [0, 1.32, 0], [0, 0, 1.24]]}, {"site": "Mg", "mean": 2.05, "tensor": [[2.13, 0, 0], [0, 2.13, 0], [0, 0, 1.88]]}, {"site": "H1", "mean": 0.67, "tensor": [[0.76, -0.24, 0.46], [-0.24, 0.47, -0.26], [0.55, -0.32, 0.78]]}, {"site": "H2", "mean": 0.73, "tensor": [[0.36, 0, -0.36], [0, 0.36, 0.21], [-0.31, 0.18, 1.48]]}, {"site": "H3", "mean": 0.68, "tensor": [[0.86, -0.46, -0.29], [-0.55, 0.74, 0.36], [-0.24, 0.26, 0.44]]}, {"site": "P", "mean": 3.25, "tensor": [[3.29, 0, 0], [0, 3.29, 0], [0, 0, 3.18]]}, {"site": "O1", "mean": -1.78, "tensor": [[-1.33, 0, 0], [0, -1.33, 0], [0, 0, -2.68]]}, {"site": "O2", "mean": -1.78, "tensor": [[-2.07, 0.4, 0.18], [0.4, -1.61, -0.11], [0.3, -0.18, -1.66]]}, {"site": "O3", "mean": -1.31, "tensor": [[-1.18, 0.1, 0.04], [0.1, -1.07, -0.02], [-0.06, 0.04, -1.69]]}, {"site": "O4", "mean": -1.27, "tensor": [[-1.22, -0.32, 0.06], [-0.32, -1.59, -0.04], [0.07, -0.04, -1.0]]}], "infrared_active_frequencies_cm-1": [44, 54, 75, 120, 171, 177, 225, 231, 237, 308, 319, 338, 395, 437, 441, 484, 549, 586, 755, 788, 857, 865, 885, 886, 915, 929, 945, 996, 1010, 1671, 1704, 1730, 1734, 3089, 3114, 3143, 3163, 3228, 3246, 3336], "permittivity_that_each_adds": [0.93, 1.48, 0.02, 0.02, 0.02, 0.06, 0.25, 0.54, 0.0, 0.19, 0.17, 0.0, 0.01, 0.0, 0.0, 0.05, 0.06, 0.02, 0.03, 0.0, 0.06, 0.06, 0.02, 0.0, 0.02, 0.01, 0.0, 0.09, 0.15, 0.0, 0.0, 0.0, 0.01, 0.01, 0.07, 0.0, 0.07, 0.02, 0.0, 0.0], "other_optical_frequencies_cm-1": [-18, 14, 44, 51, 61, 67, 88, 105, 122, 139, 148, 199, 218, 238, 267, 271, 288, 292, 301, 325, 403, 449, 450, 460, 558, 591, 701, 702, 747, 760, 764, 798, 808, 823, 827, 845, 852, 866, 885, 911, 920, 926, 940, 1012, 1050, 1679, 1698, 1708, 1764, 3083, 3116, 3116, 3146, 3156, 3230, 3232, 3246, 3378], "highest_polar_longitudinal_frequency_cm-1": 3355}, "ground_state": {"method": "r²SCAN+rVV10", "program": "dft", "energy_above_hull_meV_per_atom": 0, "magnetic_order": "none"}, "notes_on_the_results": {"notes": ["Of the 4.49 that the ions add to the mean permittivity, 1.48 comes from the vibration at 54 cm⁻¹ (kinetic energy 62% Cs and 27% O), 0.93 from that at 44 cm⁻¹ (63% Cs and 26% O) and 0.54 from that at 231 cm⁻¹ (57% O and 36% Mg).", "The lowest optical vibration's kinetic energy is 97% O, and the highest one's 94% H.", "The lowest frequency is too near zero to tell whether the crystal would distort, since for such a vibration a real one under 37 cm⁻¹ can't be told from an imaginary one.", "By site, the lowest vibration's kinetic energy is 60% O3, 26% O2 and 12% O4."], "on_the_method": {"known_error": "In our tests against measurements, in r²SCAN, electronic permittivities of main-group and closed-shell compounds were typically 4% too high (65 crystals), and static ones under 20 were 4% off (85, mostly measured at room temperature), but no tested crystal was molecular or hydrogen-bonded."}}, "run_times": {"this_property": ["r²SCAN+rVV10 finite-difference Γ-point phonons with their ground state (50 atoms, 32 k-points): 5.2 min on 16 vCPUs (Intel Xeon).", "r²SCAN DFPT permittivity and Born charges with their ground state (50 atoms, 32 k-points, further k-points of its own for the field's response): 28 s on 16 vCPUs (AMD EPYC).", "Together these used 90 vCPU-minutes."]}}